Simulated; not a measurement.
{"formula": "LaAc5P6", "space_group": "C2/m", "property": "effective masses", "method": {"name": "r²SCAN+rVV10 without spin–orbit coupling or phonons, as the bare bands' conductivity masses, averaged over each edge's carriers at 300 K", "program": "The DFT code and BoltzTraP2 26.3.1", "known_error": "In our tests against HSE06 with spin–orbit coupling, r²SCAN's mean masses were 8% off for the electrons of 12 semiconductors and 13% off for the holes of nine, which were mostly too light."}, "notes": ["A carrier's mass is the harmonic mean over directions.", "The distance to the next band is the least at one k-point, among the states within 0.1 eV of the edge.", "Spin–orbit coupling on its heavy atoms can change the masses markedly.", "Coordinates of k are in the reciprocal axes of the conventional cell."], "caution": "Some of these results are doubtful; see the notes after them.", "structure": {"cell": {"a": 7.656, "b": 13.261, "c": 7.657, "beta": 109.48}, "sites": [["La", "2a", 0, 0, 0], ["Ac", "2d", 0, 0.5, 0.5], ["Ac", "4g", 0, 0.3335, 0], ["Ac", "4h", 0, 0.1668, 0.5], ["P", "4i", 0.2456, 0, 0.7532], ["P", "8j", 0.2462, 0.164, 0.2469]], "relaxed_in": "r²SCAN+rVV10", "starting_structure": "a calculated one from the Alexandria database"}, "values": {"electron_mass_mₑ": 0.19, "electron_masses_by_direction_mₑ": {"at 4° from [10−1]": 0.19, "across that direction": 0.18}, "electron_density_of_states_mass_mₑ": 0.53, "effective_density_of_conduction_states_at_300_K_per_cm3": 9.6e+18, "conduction_bottom_at": "zone-boundary point k = (0, 1, 0)", "distance_to_the_next_conduction_band_eV": 0.67, "hole_mass_mₑ": 0.42, "hole_masses_by_direction_mₑ": {"at 4° from [101]": 0.43, "across that direction": 0.42}, "hole_density_of_states_mass_mₑ": 1.2, "effective_density_of_valence_states_at_300_K_per_cm3": 3.3e+19, "valence_top_at": "Γ", "distance_to_the_next_valence_band_eV": 0.0}, "ground_state": {"method": "r²SCAN+rVV10", "program": "dft", "energy_above_hull_meV_per_atom": 6, "magnetic_order": "none"}, "notes_on_the_results": {"notes": ["Three bands meet at the valence top, to within 5 meV.", "With spin–orbit coupling the valence top is at the zone-boundary point k = (0, 1, 0), so the holes' masses may differ from these.", "The remaining notes are on the crystal's structure and ground state.", "In r²SCAN+rVV10, a gap as narrow as this crystal's is often half the real one, or less."]}, "run_times": {"this_property": ["r²SCAN+rVV10 single point with band energies, 6 runs (12 atoms, 4×4×4 k-mesh): from 13 s (bands at 53 k-points) to 69 s (bands at 320 k-points) on 16 vCPUs, summing to 3.8 min.", "BoltzTraP2, band interpolation and Boltzmann transport (12 atoms, 7 bands, 756 irreducible k-points): 36 s on 4 vCPUs (AMD EPYC).", "Together these used 63 vCPU-minutes."]}}